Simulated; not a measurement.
{"formula": "MgCo2", "space_group": "P6_3/mmc", "property": "relaxed structure and formation energy", "method": {"name": "r²SCAN", "program": "dft", "known_error": "On magnetic metals in our tests, it missed measured formation enthalpies by 0.08 eV per atom and volumes by 2% on average."}, "notes": ["A learned potential took the relaxation's first steps, and DFT finished it. No distortion of lower symmetry was looked for, except any that an order of spins or orbitals brings, so the crystal may be unstable against one.", "The hull is built from a list of measured and predicted phases of these elements, in the same method. Most of those were relaxed by a learned potential and then loosely by DFT, which in a few left the potential's cell as it was.", "In our tests the cohesive energies of 22 transition metals missed by 0.4 eV per atom on average, and a compound carries its elements' errors in proportion.", "The states at the Fermi level are averaged over about 0.1 eV.", "A label such as Co1 counts that element's sites, in the structure's order.", "The formation energy is relative to hcp Mg and ferromagnetic fcc Co (lower in r²SCAN than its usual form).", "The relaxed crystal is itself among the listed phases, one from the Materials Project.", "r²SCAN puts the magnetic metals Cr, Fe and Co too low in energy beside many of their compounds, so one that has been made can seem unstable, most of all where that element is among its competing phases. In our tests, the formation energies of CoSb, Co₂P, Zr₂Co, HfCo₂, FeGe, FeSi and Cr₃Si lay about 0.1 to 0.2 eV per atom above measured ones, but those of Pt's alloys with Cr or Fe (CrPt₃, FePt, FePt₃ and Fe₃Pt) lay about as far below.", "r²SCAN can give a metal moments that are too large, or that the real one lacks, and can choose the wrong order."], "structure": {"cell": {"a": 4.817, "c": 7.885}, "sites": [["Mg", "4f", "1/3", "2/3", 0.0619], ["Co", "2a", 0, 0, 0], ["Co", "6h", 0.8306, 0.6612, 0.25]], "relaxed_in": "r²SCAN", "before_relaxation": {"source": "a calculated one from the Materials Project", "space_group": "P6_3/mmc", "cell": {"a": 4.807, "c": 7.86}, "sites": [["Mg", "4f", "1/3", "2/3", 0.0616], ["Co", "2a", 0, 0, 0], ["Co", "6h", 0.8303, 0.6606, 0.25]]}}, "values": {"formation_energy_eV_per_atom": 0.024, "energy_above_hull_meV_per_atom": 24, "cohesive_energy_eV_per_atom": 3.7, "band_gap_eV": 0.0, "states_at_fermi_level_per_eV_per_atom": 0.78, "unenhanced_sommerfeld_coefficient_mJ_per_K2_per_mol_of_atoms": 1.84, "density_g_per_cm3": 5.96, "volume_Å3_per_atom": 13.2, "magnetic_order": "ferromagnetic", "kind_of_order_is_decided_in_this_method": true, "net_moment_μB_per_formula_unit": 3.21, "dimensions_of_bonding": 3, "is_polar": false, "nearest_neighbours_Å": {"Co–Co": 2.37, "Mg–Co": 2.81}, "neighbours": {"Mg": "12 Co (3 at 2.81, 3 at 2.82 and 6 at 2.83 Å) and 4 Mg (3 at 2.95 and 1 at 2.97 Å)", "Co1": "6 Co at 2.43 Å and 6 Mg at 2.82 Å [icosahedron]", "Co2": "6 Co (2 at 2.37, 2 at 2.43 and 2 at 2.45 Å) and 6 Mg (2 at 2.81 and 4 at 2.83 Å) [icosahedron]"}, "lowest_mixture_of_other_formulas": [{"formula": "Co", "share_of_atoms": 0.667}, {"formula": "Mg", "share_of_atoms": 0.333}], "energy_above_that_mixture_meV_per_atom": 24}, "measured": ["The measured Curie temperature is 321 K, with a change to antiferromagnetic order near 45 K, by magnetic measurements (assessed by the Alloy Phase Diagram Program)."], "notes_on_the_results": {"notes": ["Another structure of this formula, in space group P6_3/mmc too but with its atoms arranged differently, lies 5 meV per atom below the crystal. That structure has a formation energy of 0.018 eV per atom and 13.2 Å³ per atom, and is listed with 24 atoms in its primitive cell. On its own mesh of k-points, that structure's gap is zero in r²SCAN (a full calculation may find another magnetic order)."]}, "run_times": {"relaxation_and_ground_state": ["r²SCAN single point, 5 runs (12 atoms): from 11 s (320 k-points, light settings) to 4.8 min (320 k-points, spin-polarised, light settings) on 4 vCPUs, summing to 8.5 min.", "r²SCAN single point, 8 runs (spin-polarised): from 34 s to 1.9 min (both of those: 12 atoms, 320 k-points, light settings) on 16 vCPUs, summing to 9.1 min.", "r²SCAN relaxation, 3 runs (spin-polarised): from 73 s (12 atoms, 320 k-points, 5 steps) to 6.0 min (24 atoms, 128 k-points, 6 steps) on 16 vCPUs (AMD EPYC), summing to 12 min.", "r²SCAN single point with band energies (12 atoms, 700 k-points, bands at 138 k-points, spin-polarised): 46 s on 16 vCPUs (Intel Xeon).", "Together these used 6.3 vCPU-hours."]}}